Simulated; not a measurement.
{"formula": "LiCrGe2O6", "space_group": "P2_1/c", "property": "formation and cohesive energy", "units": {"formation energy": "eV per atom", "cohesive energy": "eV per atom"}, "notes": ["The measured volume is a single paper's, mostly at room temperature, and other papers' can differ from it by 1 or 2%.", "These energies are for 0 K, without zero-point motion, and without spin–orbit coupling unless their method names it.", "The starting structure is a measured one from the Crystallography Open Database, with 40 atoms in the primitive cell.", "The ground states with a U are in r²SCAN+U (U = 1 eV on Cr) and PBE+U (U = 2.8 eV on Cr).", "Each ground state has the lowest of a few collinear magnetic orders, which needn't be the real crystal's.", "A method without structure_from relaxed the crystal itself. Its time sums all of its runs on this crystal, with any search of magnetic orders. A method with structure_from starts from that ground state, whose runs its time leaves out, and so does one with relaxed_again_from, which then relaxes the crystal by its own method. Runs on elements and free atoms, which many crystals share, are mostly left out too. Machines differ, so like runs' times can differ severalfold. K-points are counted before symmetry."], "calculated": {"the local density approximation": [{"method": "LDA", "program": "our DFT code", "notes": ["Its PAW files were made for PBE, and in tests two programs' LDA formation energies typically differed by 0.01 eV per atom, and by 0.02 in oxides."], "values": {"formation energy": -2.066}, "volume_above_measured_percent": -4.3, "magnetic_order": "antiferromagnetic", "vCPU_hours": 2.8, "longest_run": "Our DFT code, LDA single point with band energies (40 atoms, 112 k-points, bands at 67 k-points, spin-polarised): 3.3 min on 16 vCPUs (Intel Xeon)"}], "GGAs": [{"method": "BLYP", "program": "our DFT code", "values": {"formation energy": -1.854}, "volume_above_measured_percent": 7.4, "magnetic_order": "antiferromagnetic", "vCPU_hours": 3.1, "longest_run": "Our DFT code, BLYP single point with band energies (40 atoms, 84 k-points, bands at 58 k-points, spin-polarised): 2.3 min on 16 vCPUs (AMD EPYC)"}, {"method": "PBE", "program": "our DFT code", "values": {"formation energy": -1.79}, "volume_above_measured_percent": 3.9, "magnetic_order": "antiferromagnetic", "vCPU_hours": 3.6, "longest_run": "Our DFT code, PBE relaxation (40 atoms, 90 k-points, spin-polarised, 5 steps): 3.3 min on 16 vCPUs (Intel Xeon)"}, {"method": "PBEsol", "program": "our DFT code", "values": {"formation energy": -1.854}, "volume_above_measured_percent": -0.3, "magnetic_order": "antiferromagnetic", "vCPU_hours": 2.9, "longest_run": "Our DFT code, PBEsol single point with band energies (40 atoms, 96 k-points, bands at 66 k-points, spin-polarised): 2.3 min on 16 vCPUs (Intel Xeon)"}, {"method": "revPBE", "program": "our DFT code", "values": {"formation energy": -1.662}, "volume_above_measured_percent": 7.0, "magnetic_order": "ferromagnetic, undecided", "vCPU_hours": 3.3, "longest_run": "Our DFT code, revPBE relaxation (40 atoms, 96 k-points, spin-polarised, 5 steps): 2.1 min on 16 vCPUs (Intel Xeon)"}, {"method": "RPBE", "program": "our DFT code", "values": {"formation energy": -1.657}, "volume_above_measured_percent": 8.0, "magnetic_order": "ferromagnetic, undecided", "vCPU_hours": 2.7, "longest_run": "Our DFT code, RPBE single point (40 atoms, 96 k-points, spin-polarised): 90 s on 16 vCPUs (AMD EPYC)"}], "GGAs with dispersion forces": [{"method": "BEEF-vdW", "program": "VASP 6.6.1", "values": {"formation energy": -1.823}, "volume_above_measured_percent": 4.9, "magnetic_order": "antiferromagnetic"}, {"method": "optB86b-vdW", "program": "VASP 6.6.1", "values": {"formation energy": -1.944}, "volume_above_measured_percent": 1.0, "magnetic_order": "antiferromagnetic"}, {"method": "optB88-vdW", "program": "VASP 6.6.1", "values": {"formation energy": -1.999}, "volume_above_measured_percent": 1.9, "magnetic_order": "antiferromagnetic"}, {"method": "PBE+D3", "program": "our DFT code", "values": {"formation energy": -1.843}, "volume_above_measured_percent": 1.1, "magnetic_order": "antiferromagnetic", "vCPU_hours": 2.7, "longest_run": "Our DFT code, PBE+D3 single point with band energies (40 atoms, 90 k-points, bands at 67 k-points, spin-polarised): 1.7 min on 16 vCPUs (AMD EPYC)"}, {"method": "rev-vdW-DF2", "program": "VASP 6.6.1", "values": {"formation energy": -1.924}, "volume_above_measured_percent": 1.2, "magnetic_order": "antiferromagnetic"}, {"method": "revPBE+D3", "program": "our DFT code", "values": {"formation energy": -1.767}, "volume_above_measured_percent": 1.2, "magnetic_order": "antiferromagnetic", "vCPU_hours": 3.0, "longest_run": "Our DFT code, revPBE+D3 single point with band energies (40 atoms, 90 k-points, bands at 67 k-points, spin-polarised): 1.9 min on 16 vCPUs (Intel Xeon)"}, {"method": "rVV10", "program": "VASP 6.6.1", "values": {"formation energy": -1.927}, "volume_above_measured_percent": 3.7, "magnetic_order": "antiferromagnetic"}, {"method": "vdW-DF-cx", "program": "VASP 6.6.1", "values": {"formation energy": -1.898}, "volume_above_measured_percent": 0.1, "magnetic_order": "antiferromagnetic"}, {"method": "vdW-DF2", "program": "VASP 6.6.1", "values": {"formation energy": -1.98}, "volume_above_measured_percent": 8.4, "magnetic_order": "antiferromagnetic"}, {"method": "vdW-DF3-opt2", "program": "VASP 6.6.1", "values": {"formation energy": -1.954}, "volume_above_measured_percent": 0.8, "magnetic_order": "antiferromagnetic"}], "meta-GGAs": [{"method": "LAK", "program": "VASP 6.6.1", "values": {"formation energy": -2.11}, "volume_above_measured_percent": 3.4, "magnetic_order": "ferromagnetic, undecided"}, {"method": "MS2", "program": "VASP 6.6.1", "values": {"formation energy": -1.989}, "volume_above_measured_percent": 0.5, "magnetic_order": "ferromagnetic, undecided"}, {"method": "r²SCAN", "program": "our DFT code", "values": {"formation energy": -2.058, "cohesive energy": 5.04}, "volume_above_measured_percent": 0.3, "magnetic_order": "ferromagnetic, undecided", "vCPU_hours": 6.0, "longest_run": "Our DFT code, r²SCAN relaxation (80 atoms, 60 k-points, spin-polarised, 5 steps): 6.2 min on 16 vCPUs (Intel Xeon)"}, {"method": "r²SCAN", "program": "VASP 6.6.1", "values": {"formation energy": -2.05, "cohesive energy": 5.01}, "volume_above_measured_percent": 0.7, "magnetic_order": "ferromagnetic, undecided"}, {"method": "r²SCAN+D3", "program": "our DFT code", "values": {"formation energy": -2.088}, "volume_above_measured_percent": -0.9, "magnetic_order": "antiferromagnetic", "vCPU_hours": 3.3, "longest_run": "Our DFT code, r²SCAN+D3 single point with band energies (40 atoms, 96 k-points, bands at 66 k-points, spin-polarised): 2.1 min on 16 vCPUs (AMD EPYC)"}, {"method": "r²SCAN+D4", "program": "our DFT code", "values": {"formation energy": -2.104}, "volume_above_measured_percent": -0.8, "magnetic_order": "antiferromagnetic, undecided", "vCPU_hours": 4.3, "longest_run": "Our DFT code, r²SCAN+D4 single point with band energies (40 atoms, 96 k-points, bands at 66 k-points, spin-polarised): 3.4 min on 16 vCPUs (Intel Xeon)"}, {"method": "r²SCAN+rVV10", "program": "our DFT code", "values": {"formation energy": -2.106, "cohesive energy": 5.16}, "volume_above_measured_percent": -1.0, "magnetic_order": "antiferromagnetic", "vCPU_hours": 3.4, "longest_run": "Our DFT code, r²SCAN+rVV10 single point with band energies (40 atoms, 96 k-points, bands at 66 k-points, spin-polarised): 2.5 min on 16 vCPUs (Intel Xeon)"}, {"method": "SCAN", "program": "VASP 6.6.1", "values": {"formation energy": -2.074}, "volume_above_measured_percent": 0.2, "magnetic_order": "ferromagnetic, undecided"}], "functionals with a Hubbard U": [{"method": "PBE+U", "program": "our DFT code", "is_fitted_to_such_measurements": true, "notes": ["The reference energies of O₂, F₂, Cl₂ and each metal with a U, and most values of U, were fitted to measured formation enthalpies, which may have included this crystal's."], "values": {"formation energy": -2.131}, "volume_above_measured_percent": 4.6, "magnetic_order": "ferromagnetic, undecided", "vCPU_hours": 3.6, "longest_run": "Our DFT code, PBE+U single point (40 atoms, 16 k-points, light settings): 3.3 min on 4 vCPUs (Intel Xeon)"}, {"method": "r²SCAN+U", "program": "our DFT code", "is_fitted_to_such_measurements": true, "notes": ["The reference energies of O₂, F₂, Cl₂ and each metal with a U, and most values of U, were fitted to measured formation enthalpies, which may have included this crystal's."], "values": {"formation energy": -2.113}, "volume_above_measured_percent": 0.5, "magnetic_order": "ferromagnetic, undecided", "vCPU_hours": 2.8, "longest_run": "Our DFT code, r²SCAN+U single point (40 atoms, 96 k-points, spin-polarised): 78 s on 16 vCPUs (AMD EPYC)"}], "hybrid functionals": [{"method": "B3LYP", "program": "our DFT code", "values": {"formation energy": -2.045}, "volume_above_measured_percent": 3.7, "magnetic_order": "ferromagnetic, undecided", "vCPU_hours": 15, "longest_run": "Our DFT code, r²SCAN relaxation (80 atoms, 60 k-points, spin-polarised, 5 steps): 6.2 min on 16 vCPUs (Intel Xeon)"}, {"method": "HSE06", "program": "our DFT code", "values": {"formation energy": -1.968}, "volume_above_measured_percent": 0.8, "magnetic_order": "ferromagnetic, undecided", "vCPU_hours": 14, "longest_run": "Our DFT code, r²SCAN relaxation (80 atoms, 60 k-points, spin-polarised, 5 steps): 6.2 min on 16 vCPUs (Intel Xeon)"}, {"method": "HSE06+D3", "program": "our DFT code", "values": {"formation energy": -2.02}, "volume_above_measured_percent": -2.0, "magnetic_order": "antiferromagnetic", "vCPU_hours": 10, "longest_run": "Our DFT code, HSE06+D3 single point (40 atoms, 12 k-points, spin-polarised): 6.9 min on 16 vCPUs (Intel Xeon)"}, {"method": "HSEsol", "program": "our DFT code", "values": {"formation energy": -2.04}, "volume_above_measured_percent": -2.1, "magnetic_order": "ferromagnetic, undecided", "vCPU_hours": 42, "longest_run": "Our DFT code, HSEsol relaxation (80 atoms, 4 k-points, spin-polarised, 5 steps): 29 min on 32 vCPUs (Intel Xeon)"}, {"method": "PBE0", "program": "our DFT code", "values": {"formation energy": -1.976}, "volume_above_measured_percent": 0.7, "magnetic_order": "ferromagnetic, undecided", "vCPU_hours": 14, "longest_run": "Our DFT code, r²SCAN relaxation (80 atoms, 60 k-points, spin-polarised, 5 steps): 6.2 min on 16 vCPUs (Intel Xeon)"}, {"method": "r²SCAN0", "program": "our DFT code", "values": {"formation energy": -2.137}, "volume_above_measured_percent": -1.3, "magnetic_order": "ferromagnetic, undecided", "vCPU_hours": 17, "longest_run": "Our DFT code, r²SCAN0 single point (80 atoms, 4 k-points, spin-polarised): 6.4 min on 32 vCPUs (AMD EPYC)"}, {"method": "r²SCANh", "program": "our DFT code", "values": {"formation energy": -2.094}, "volume_above_measured_percent": -0.4, "magnetic_order": "ferromagnetic, undecided", "vCPU_hours": 19, "longest_run": "Our DFT code, r²SCANh single point (80 atoms, 4 k-points, spin-polarised): 9.8 min on 32 vCPUs (Intel Xeon)"}]}, "without_a_value": [{"methods": ["AM05 in VASP"], "why": "It ran, and gave no value of this that we count. Its report says: Elemental O couldn't be calculated in AM05, so there is no formation energy."}, {"methods": ["revTPSS in VASP"], "why": "Our set-up doesn't run it."}, {"methods": ["OFR2 in VASP"], "why": "Our set-up doesn't run it."}]}